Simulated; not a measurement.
{"formula": "Ti3VC2Sb2", "space_group": "P3m1", "property": "Mössbauer parameters", "of": {"nucleus": "121Sb"}, "method": {"name": "r²SCAN", "program": "dft", "known_error": "In our tests its isomer shifts missed 16 measured ones by 0.5 mm/s on average, and its quadrupole couplings missed 83 measured ones of various elements, three of them Sb's, by 10% in the median."}, "notes": ["The parameters are for atoms at rest. Velocities are for the γ ray of 37.13 keV. The coupling is eQVzz, for the ground level's tabulated quadrupole moment Q of −543 mb (Stone, IAEA, INDC(NDS)-0833, 2021). A site's number counts its element's sites in the structure's order.", "The isomer shift is against InSb, from the density at the nucleus by a straight line that is fitted to the measured shifts of 16 sites. In our tests that line put InSb itself at +0.47 mm/s, and not at zero. How well it ranks similar crystals hasn't been tested.", "Spin–orbit coupling is left out, which can move the gradients at and beside Sb. In our tests it moved some heavy elements' by next to nothing, and Bi's in Bi₂Se₃ by over half."], "structure": {"cell": {"a": 3.234, "c": 12.841}, "sites": [["Ti", "1a", 0, 0, 0], ["Ti", "1a", 0, 0, 0.3449], ["Ti", "1b", "1/3", "2/3", 0.514], ["V", "1b", "1/3", "2/3", 0.8436], ["C", "1c", "2/3", "1/3", 0.4291], ["C", "1c", "2/3", "1/3", 0.9181], ["Sb", "1a", 0, 0, 0.6851], ["Sb", "1b", "1/3", "2/3", 0.1733]], "relaxed_in": "r²SCAN", "starting_structure": "a calculated one, made by putting other elements into a structure from the Materials Project or the Crystallography Open Database and relaxing it with the learned potential PET-OMat"}, "values": {"sites": {"Sb1": {"isomer_shift_mm_per_s": 0.21, "quadrupole_coupling_mm_per_s": 10.12, "Vzz_1e21_V_per_m2": -23.1, "asymmetry": 0, "Vzz_axis": "along c"}, "Sb2": {"isomer_shift_mm_per_s": -0.18, "quadrupole_coupling_mm_per_s": 11.73, "Vzz_1e21_V_per_m2": -26.8, "asymmetry": 0, "Vzz_axis": "along c"}}, "mean_isomer_shift_mm_per_s": 0.02}, "ground_state": {"method": "r²SCAN", "program": "dft", "energy_above_hull_meV_per_atom": 32, "magnetic_order": "none"}, "notes_on_the_results": {"notes": ["By Löwdin's projections, Sb1's valence shell holds 1.63 s and 3.60 p electrons, of which the p orbital along the axis of Vzz holds 1.37 electrons, and the two across it 1.12 each on average; Sb2's valence shell holds 1.65 s and 3.61 p electrons, of which the p orbital along the axis of Vzz holds 1.39 electrons, and the two across it 1.11 each on average. These counts move charge from anions to cations, so they compare only between sites with like neighbours, and to about 0.03 electron. In our tests such counts followed large changes of a gradient, but not always those of about 10%. In a few test crystals an s electron was worth about −19 mm/s of shift, and a p electron +1."]}, "run_times": {"this_property": ["r²SCAN single point with electric field gradients, 2 runs (8 atoms): 17 s (2,000 k-points) and 29 s (4,375 k-points) on 16 vCPUs (AMD EPYC).", "r²SCAN single point (8 atoms, 900 k-points): 36 s on 4 vCPUs (AMD EPYC).", "Together these used 15 vCPU-minutes."]}}